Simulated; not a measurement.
{"formula": "Fe7Ir", "space_group": "I4/mmm", "property": "magnetic moments under pressure", "method": {"name": "r²SCAN, from cells of slightly less and more volume with the shape and atoms relaxed, at 0 K", "program": "dft", "known_error": "In our tests of r²SCAN on three strongly magnetic metals, the net moment's fall with pressure was within 12% of the measured one in two of them, but three times too small in YFe₂, and in 29 crystals whose d ln m/d ln V was 1 or more, another meta-GGA found no magnetic order in half, and typically differed by a factor of two in the rest."}, "notes": ["The values leave out spin–orbit coupling.", "The remaining notes are on the crystal's structure and ground state.", "The magnetic orders were compared without spin–orbit coupling, which is strong on Ir, and can change which is lowest.", "r²SCAN can give a metal moments that are too large, or that the real one lacks, and can choose the wrong order."], "caution": "Some of these results are doubtful; see the notes after them.", "structure": {"cell": {"a": 4.115, "c": 11.546}, "sites": [["Fe", "2a", 0, 0, 0], ["Fe", "4e", 0, 0, 0.2481], ["Fe", "8g", 0, 0.5, 0.1281], ["Ir", "2b", 0, 0, 0.5]], "relaxed_in": "r²SCAN", "starting_structure": "a calculated one from the Alexandria database"}, "values": {"log_moment_slope_with_log_volume": 0.49, "hydrostatic_bulk_modulus_GPa": 198}, "ground_state": {"method": "r²SCAN", "program": "dft", "energy_above_hull_meV_per_atom": 0, "magnetic_order": "ferromagnetic"}, "notes_on_the_results": {"notes": ["With 2% less and more volume (steps of 0.02 in ln V), and the shape and atoms relaxed, in the same magnetic order, the pressure changes by +4.11 and −3.80 GPa, which is a bulk modulus of 198 GPa. Each 1% of volume changes a by 0.37% and c by 0.26%.", "The integral of the spin density's size, which is 2.77 μB per atom, changes by −1.02% when squeezed and by +0.93% when stretched, so d ln m/d ln V is 0.49. The net moment changes by −0.154 and +0.133 μB per formula unit.", "Its elastic constants didn't settle whether the structure is mechanically stable, and these results are for it with its symmetry kept."]}, "run_times": {"this_property": ["r²SCAN relaxation in a fixed cell, 7 runs (8 atoms, 864 k-points, spin-polarised): from 9 s (1 step) to 15 s (3 steps) on 16 vCPUs (AMD EPYC), summing to 84 s."]}}